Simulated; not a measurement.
{"formula": "Ba2VSe4", "space_group": "P2_1/m", "property": "band gap and magnetic moments under pressure", "method": {"name": "r²SCAN+rVV10, from cells of slightly less and more volume with the shape and atoms relaxed, at 0 K", "program": "dft", "known_error": "In our tests of r²SCAN on nine mostly stiff crystals without moments, the gap's dE/d ln V was on average 1.0 eV from the measured one and its dE/dP 7 meV per GPa, though a soft crystal's error per GPa can be many times that, and those tests say nothing of a magnet's slopes."}, "notes": ["The remaining notes are on the crystal's structure and ground state.", "r²SCAN+rVV10 can choose the wrong magnetic order, or give one to a crystal that really has none."], "caution": "Some of these results are doubtful; see the notes after them.", "values": {"gap_slope_with_pressure_meV_per_GPa": -20.6, "gap_slope_with_log_volume_eV": 0.58, "least_direct_gap_slope_with_log_volume_eV": 0.82, "log_moment_slope_with_log_volume": 0.06, "hydrostatic_bulk_modulus_GPa": 28.2}, "structure": {"cell": {"a": 6.949, "b": 6.888, "c": 9.328, "beta": 109.42}, "sites": [["Ba", "2e", 0.1964, 0.25, 0.4156], ["Ba", "2e", 0.2907, 0.25, 0.9617], ["V", "2e", 0.7013, 0.25, 0.7863], ["Se", "2e", 0.862, 0.25, 0.0511], ["Se", "2e", 0.9182, 0.25, 0.6407], ["Se", "4f", 0.477, 0.5083, 0.7203]], "relaxed_in": "r²SCAN+rVV10", "starting_structure": "a calculated one from the Alexandria database"}, "ground_state": {"method": "r²SCAN+rVV10", "program": "dft", "energy_above_hull_meV_per_atom": 3, "band_gap_eV": 0.06, "magnetic_order": "ferromagnetic", "kind_of_order_is_decided_in_this_method": false}, "notes_on_the_results": {"notes": ["With 1% less and more volume (steps of 0.01 in ln V), and the shape and atoms relaxed, in the same magnetic order, the pressure changes by +0.29 and −0.27 GPa, which is a bulk modulus of 28.2 GPa. Each 1% of volume changes a by 0.69%, b by 0.31% and c by −0.09%, and the angles too.", "The r²SCAN+rVV10 gap changes by −5 meV when squeezed and by +6 meV when stretched, so dE/d ln V is 0.58 eV and dE/dP is −20.6 meV per GPa.", "The least direct gap changes by −7 meV when squeezed and by +9 meV when stretched, so its dE/d ln V is 0.82 eV and its dE/dP is −29.0 meV per GPa.", "The integral of the spin density's size, which is 0.21 μB per atom, changes by −0.05% when squeezed and by +0.06% when stretched, so d ln m/d ln V is 0.06. The net moment doesn't change.", "Its elastic constants didn't settle whether the structure is mechanically stable, and these results are for it with its symmetry kept.", "A slope of under 1 eV in the volume is within the method's error, so even its sign is unsure.", "The remaining notes are on the crystal's structure and ground state.", "The magnetic order is undecided, since an order that lay near or below parallel spins in rougher runs has no final run on this structure.", "A distortion to a lower symmetry shifts atoms by up to 0.01 Å, which is averaged out in the structure that is given.", "Calculated moments can open a gap as narrow as this crystal's in one that is really a metal, as r²SCAN's do in TaSe₂, though a real gap may also be wider."]}, "run_times": {"this_property": ["r²SCAN+rVV10 relaxation in a fixed cell, 11 runs (28 atoms, 120 k-points, spin-polarised): from 3.3 min (1 step) to 11 min (5 steps) on 16 vCPUs (AMD EPYC), summing to 72 min.", "r²SCAN+rVV10 single point, 3 runs (14 atoms, 245 k-points, spin-polarised): 94 s to 1.9 min each on 16 vCPUs (AMD EPYC), summing to 5.4 min.", "r²SCAN+rVV10 single point with band energies, 3 runs (14 atoms, 245 k-points, spin-polarised): from 2.4 min to 3.0 min (both of those: bands at 280 k-points) on 16 vCPUs (AMD EPYC), summing to 8.1 min.", "Together these used 23 vCPU-hours."]}}